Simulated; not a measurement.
{"formula": "MgB9N", "space_group": "R-3m", "property": "point defect", "of": {"defect": "P on N's site"}, "method": {"name": "r²SCAN supercell at one k-point, searched from several starting structures in PBEsol, corrected for its size, and set against HSE06's band edges", "program": "VASP 6.6.1, with our DFT code for the band edges and the permittivity, and pydefect 0.10.1 for the correction", "known_error": "This sort of defect wasn't checked systematically, but donors' levels deeper than 0.1 eV were 0.4 eV from measured ones on average, and anion vacancies' 0.6 eV; formation energies were 0.5 eV off for Schottky and Frenkel pairs, nearly all in halides, and a like calculation of neutral oxygen vacancies was 0.8 eV off."}, "notes": ["Charges from +2 to −2 were calculated, in a supercell of 88 atoms whose images lie 9.2 Å apart. There, at one mean-value k-point, away from Γ, VASP relaxed 13 defect structures with PBEsol, and then, with r²SCAN, the best at each charge that the defect held. A relaxation stops, often at its first step in the second functional, once it is predicted to gain under 4 meV more in the first or 8 meV in the second, and that gain is counted. One that runs out of steps may have up to 50 meV left. The size correction (after Kumagai and Oba) uses a static permittivity of 9.3 to 17.5 by axis.", "N₂ is taken as no richer than at 1000 K and 1 bar, and all else is at 0 K.", "The remaining notes are on the crystal's structure and ground state.", "The gap in r²SCAN is typically 20 to 30% too narrow, by our tests."], "caution": "Some of these results are doubtful; see the notes after them.", "structure": {"cell": {"a": 5.478, "c": 19.987}, "sites": [["Mg", "6c", 0, 0, 0.1959], ["B", "18h", 0.1059, 0.8941, 0.5362], ["B", "18h", 0.1078, 0.8922, 0.0676], ["B", "18h", 0.1562, 0.8438, 0.6827], ["N", "6c", 0, 0, 0.3004]], "relaxed_in": "r²SCAN", "starting_structure": "a measured one from the Crystallography Open Database"}, "values": {"host_band_gap_eV": 2.37, "stable_charges": [1, 0], "transition_levels": [{"charges": "+1/0", "above_valence_band_eV": 0.11, "below_conduction_band_eV": 2.26}], "formation_energy_with_fermi_level_at_valence_band_top_eV": {"+1": 1.73, "0": 1.85, "-1": 4.64}, "formation_energy_with_fermi_level_in_mid_gap_eV": 1.85, "growth_for_these_energies": {"favours_the_defect": "most", "chemical_potentials_from_elements_at_0_K_eV": {"P": -1.5, "N": -3.25}, "in_equilibrium_with": ["solid MgB₇ from the Materials Project", "solid B₆P from the Materials Project", "solid Mg₃P₂ from the Materials Project"]}, "unpaired_electrons": {"+1": 1, "0": 0}}, "ground_state": {"method": "r²SCAN", "program": "our DFT code", "energy_above_hull_meV_per_atom": 0, "magnetic_order": "none"}, "notes_on_the_results": {"notes": ["Aligned by the mean electrostatic potential, HSE06's valence-band top lies 0.42 eV below r²SCAN's, and its conduction-band bottom 0.06 eV above r²SCAN's, whose gap is 1.89 eV with the supercell's settings. Unless it is said below, a deep level stays put while those edges move, so its depth changes by that edge's shift.", "No negative state was found to be stable in the gap (though the crossing (0/−1) lies only 0.42 eV inside the conduction band).", "At a charge of 0, it has 3 B at 1.79 Å, where N had 3 B at 1.52 Å. At a charge of +1, with one unpaired electron and 36% of the atoms' spin on one P, it has 3 B at 1.77 Å, where N had 3 B at 1.52 Å.", "With the Fermi level at the valence-band top, the formation energy is 3.06 eV at a charge of +2. By these runs that charge is never stable, and in a larger cell the defect may not keep it.", "The level (+1/0) lies inside r²SCAN's own valence band, and would leave the gap if it moved with that edge to HSE06's. The level (+1/0) lies so near the valence-band top that the charge +1 may not be stable. An electron that might trap itself beside it wasn't sought. Only the nearest neighbours are listed, so longer bonds may be left out."]}, "run_times": {"this_property": ["Our DFT code, r²SCAN single point (22 atoms, 108 k-points): 7 s on 4 vCPUs (Intel Xeon 6975P-C).", "Our DFT code, HSE06 single point with band energies (22 atoms, 108 k-points, bands at 3 k-points): 1.8 min on 16 vCPUs (Intel Xeon).", "Our DFT code, r²SCAN single point with band energies (22 atoms, 128 k-points, bands at 4 k-points): 5 s on 4 vCPUs (Intel Xeon 6975P-C).", "Our DFT code, r²SCAN DFPT Γ-point phonons, permittivity and Born charges with their ground state (22 atoms, 108 k-points, 108-point k-mesh for the density and further k-points of its own for the field's response): 21 s on 16 vCPUs (AMD EPYC).", "pydefect, finite-size charge corrections, 37 runs: 2 to 6 s each on 4 vCPUs (AMD EPYC), summing to 2.1 min.", "Its runs, timed or not, include those on the perfect crystal, and any on an element, but not those behind its hull of competing phases."]}}